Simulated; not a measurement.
{"formula": "Sr2LaBiO6", "space_group": "R-3", "property": "relaxed structure and formation energy", "method": {"name": "r²SCAN", "program": "dft", "known_error": "On oxides and halides in our tests, it missed measured formation enthalpies by 0.07 eV per atom and volumes by 1% on average. Its competing phases and elements may have used one too. Put on one zero, their energies agreed within 0.13 meV per atom in nine of ten, but about one magnetic run in fifty ended in another state."}, "notes": ["A learned potential took the relaxation's first steps, and DFT finished it. No distortion of lower symmetry was looked for, except any that an order of spins or orbitals brings, so the crystal may be unstable against one.", "The values with spin–orbit coupling rest on a further run, with no atom moved. All the others leave it out. In our tests on four compounds of Pb, formation energies lay 0.12 eV per atom below measured enthalpies on average without the coupling, and 0.03 below with it.", "The hull is built from a list of measured and predicted phases of these elements, in the same method. Most of those were relaxed by a learned potential and then loosely by DFT, which in a few left the potential's cell as it was.", "Without spin–orbit coupling, which lowers free atoms of Tl, Pb, Bi and Po, the cohesive energy is too high.", "Through its 9 O, Sr shares faces with 1 La and 1 Bi, edges with 6 Sr, 3 La and 3 Bi, and corners with 6 Sr. Through its 6 O, La shares faces with 2 Sr, edges with 6 Sr, and corners with 6 Bi. Through its 6 O, Bi shares faces with 2 Sr, edges with 6 Sr, and corners with 6 La.", "The gap in r²SCAN is typically 20 to 30% too narrow, by our tests."], "values": {"formation_energy_eV_per_atom": -2.575, "energy_above_hull_meV_per_atom": 20, "cohesive_energy_eV_per_atom": 5.26, "band_gap_eV": 2.83, "gap_is_direct": false, "least_direct_gap_eV": 3.02, "density_g_per_cm3": 6.36, "volume_Å3_per_atom": 16.16, "magnetic_order": "none", "formation_energy_with_spin_orbit_eV_per_atom": -2.529, "band_gap_with_spin_orbit_eV": 2.84, "least_direct_gap_with_spin_orbit_eV": 3.06, "dimensions_of_bonding": 3, "is_polar": false, "nearest_neighbours_Å": {"Bi–O": 2.11, "La–O": 2.38, "Sr–O": 2.51}, "neighbours": {"Sr": "9 O (3 at 2.51, 3 at 2.77 and 3 at 3.40 Å) [3 more O at 3.69 Å]", "La": "6 O at 2.38 Å [LaO₆ octahedron, angles 84 to 96°]", "Bi": "6 O at 2.11 Å [BiO₆ octahedron]", "O": "1 Bi at 2.11 Å, 1 La at 2.38 Å and 3 Sr (1 at 2.51, 1 at 2.77 and 1 at 3.40 Å)"}, "shortest_distances_of_other_pairs_Å": {"Sr–Bi": 3.43, "Sr–La": 3.69}, "lowest_mixture_of_other_formulas": [{"formula": "Sr6Bi2O11", "space_group": "P1", "share_of_atoms": 0.633, "formation_energy_eV_per_atom": -2.376, "structure_is_by_analogy": true}, {"formula": "La3BiO7", "space_group": "Cmcm", "share_of_atoms": 0.367, "formation_energy_eV_per_atom": -2.929, "structure_is_from": "Alexandria"}], "energy_above_that_mixture_meV_per_atom": 4}, "structure": {"cell": {"a": 6.171, "c": 14.701}, "sites": [["Sr", "6c", 0, 0, 0.2668], ["La", "3a", 0, 0, 0], ["Bi", "3b", 0, 0, 0.5], ["O", "18f", 0.0339, 0.4204, 0.251]], "relaxed_in": "r²SCAN", "before_relaxation": {"source": "a calculated one from the Open Quantum Materials Database", "space_group": "R-3", "cell": {"a": 6.161, "c": 14.773}, "sites": [["Sr", "6c", 0, 0, 0.2684], ["La", "3a", 0, 0, 0], ["Bi", "3b", 0, 0, 0.5], ["O", "18f", 0.0318, 0.4189, 0.2518]]}}, "notes_on_the_results": {"notes": ["The formation energy is relative to fcc Sr (ferromagnetic in r²SCAN, unlike the real metal; the moments lower that metal by about 8 meV per Sr atom), double hcp La, rhombohedral Bi and O₂ molecules.", "The crystal lies 20 meV per atom above another structure of this formula, one from the Materials Project in space group P2_1/c. That structure has a formation energy of −2.594 eV per atom and 15.9 Å³ per atom, and is listed with 20 atoms in its primitive cell. On its own mesh of k-points, that structure's gap is 2.5 eV in r²SCAN.", "No moments survive from a start with parallel spins.", "The band gap is indirect, from the zone-boundary point k = (0.5, 0, 0.5) to the zone-boundary point k = (0, 0.5, 1). The least direct gap lies at the zone-boundary point k = (0, 0.5, 1). Here k is in the reciprocal axes of the conventional cell."]}, "run_times": {"relaxation_and_ground_state": ["The learned potential PET-MAD, first guess at the structure, which DFT may not use (10 atoms): 12 s on 4 vCPUs (AMD EPYC).", "r²SCAN single point, 3 runs (10 atoms): from 8 s (6×6×6 k-mesh) to 10 s (4×4×4 k-mesh, spin-polarised) on 4 vCPUs (AMD EPYC), summing to 27 s.", "r²SCAN relaxation (10 atoms, 4×4×4 k-mesh, 5 steps): 12 s on 4 vCPUs (AMD EPYC).", "r²SCAN single point with band energies, 2 runs (10 atoms, 4×4×4 k-mesh): 7 s (bands at 80 k-points) and 11 s (bands at 45 k-points) on 4 vCPUs (AMD EPYC).", "r²SCAN+SOC single point with band energies (10 atoms, 50 k-points, bands at 9 k-points): 7 s on 16 vCPUs (AMD EPYC).", "Together these used 6.5 vCPU-minutes."]}}